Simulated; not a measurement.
{"formula": "BaSrNI", "space_group": "R-3m", "property": "relaxed structure and formation energy", "method": {"name": "r²SCAN+rVV10", "program": "dft"}, "notes": ["A learned potential took the relaxation's first steps, and DFT finished it. No distortion of lower symmetry was looked for, except any that an order of spins or orbitals brings, so the crystal may be unstable against one.", "The values with spin–orbit coupling rest on a further run, with no atom moved. All the others leave it out.", "The hull is built from a list of measured and predicted phases of these elements, in the same method. Most of those were relaxed by a learned potential and then loosely by DFT, which in a few left the potential's cell as it was.", "A label such as I1 counts that element's sites, in the structure's order.", "Our list of phases has no other structure of this formula, so none was compared.", "The gap in r²SCAN+rVV10 is typically 20 to 30% too narrow, by our tests."], "structure": {"cell": {"a": 4.078, "c": 48.019}, "sites": [["Ba", "6c", 0, 0, 0.1097], ["Sr", "6c", 0, 0, 0.3856], ["N", "6c", 0, 0, 0.2543], ["I", "3a", 0, 0, 0], ["I", "3b", 0, 0, 0.5]], "relaxed_in": "r²SCAN+rVV10", "before_relaxation": {"source": "a calculated one, made by putting other elements into a structure from the Materials Project or the Crystallography Open Database and relaxing it with the learned potential PET-OMat", "space_group": "R-3m", "cell": {"a": 4.131, "c": 48.692}, "sites": [["Ba", "6c", 0, 0, 0.1097], ["Sr", "6c", 0, 0, 0.3857], ["N", "6c", 0, 0, 0.2543], ["I", "3a", 0, 0, 0], ["I", "3b", 0, 0, 0.5]]}}, "values": {"formation_energy_eV_per_atom": -1.324, "energy_above_hull_meV_per_atom": 7, "cohesive_energy_eV_per_atom": 3.93, "band_gap_eV": 1.71, "gap_is_direct": true, "least_direct_gap_eV": 1.71, "density_g_per_cm3": 5.27, "volume_Å3_per_atom": 28.82, "magnetic_order": "none", "formation_energy_with_spin_orbit_eV_per_atom": -1.318, "band_gap_with_spin_orbit_eV": 1.7, "least_direct_gap_with_spin_orbit_eV": 1.7, "dimensions_of_bonding": 3, "is_polar": false, "nearest_neighbours_Å": {"Sr–N": 2.68, "Ba–N": 2.78, "Sr–I": 3.44, "Ba–I": 3.61}, "neighbours": {"Ba": "3 N at 2.78 Å, 3 I at 3.61 Å and 3 Sr at 3.63 Å [BaN₃I₃ octahedron, angles 69 to 97°]", "Sr": "3 N at 2.68 Å and 3 I at 3.44 Å [SrN₃I₃ octahedron, angles 73 to 99°]", "N": "3 Sr at 2.68 Å and 3 Ba at 2.78 Å", "I1": "6 Sr at 3.44 Å", "I2": "6 Ba at 3.61 Å"}, "lowest_mixture_of_other_formulas": [{"formula": "Ba2NI", "space_group": "R-3m", "share_of_atoms": 0.5, "formation_energy_eV_per_atom": -1.312, "structure_is_by_analogy": true}, {"formula": "Sr2NI", "space_group": "R-3m", "share_of_atoms": 0.5, "formation_energy_eV_per_atom": -1.35, "structure_is_from": "the Materials Project"}], "energy_above_that_mixture_meV_per_atom": 7}, "notes_on_the_results": {"notes": ["Through its 3 N and 3 I, Ba shares edges with 9 Ba and 3 Sr, and corners with 3 Ba (Ba–I–Ba 180°) and 3 Sr. Through its 3 N and 3 I, Sr shares edges with 3 Ba and 9 Sr, and corners with 3 Ba and 3 Sr (Sr–I–Sr 180°).", "The formation energy is relative to bcc Ba, fcc Sr (ferromagnetic in r²SCAN+rVV10, unlike the real metal; the moments lower that metal by about 8 meV per Sr atom), N₂ molecules and solid I₂.", "No moments survive from a start with parallel spins.", "The band gap is direct, at the zone-boundary point k = (0, 0.5, 1). Here k is in the reciprocal axes of the conventional cell."], "on_the_method": {"known_error": "On compounds with a large volume per atom in our tests, it missed measured formation enthalpies by 0.06 eV per atom and volumes by 1.7% on average. Its competing phases and elements may have used any of our builds. Put on one zero, their energies agreed within 0.13 meV per atom in nine of ten, but about one magnetic run in fifty ended in another state."}}, "run_times": {"relaxation_and_ground_state": ["The learned potential PET-MAD, first guess at the structure, which DFT may not use (8 atoms): 10 s on 4 vCPUs (Intel Xeon).", "r²SCAN+rVV10 single point, 3 runs (8 atoms): from 4 s (25 k-points) to 15 s (196 k-points) on 4 vCPUs, summing to 30 s.", "r²SCAN+rVV10 relaxation (8 atoms, 49 k-points, 6 steps): 9 s on 4 vCPUs (AMD EPYC 9R45).", "r²SCAN+rVV10 single point with band energies, 2 runs (8 atoms, 49 k-points): 9 s (bands at 13 k-points) and 19 s (bands at 41 k-points) on 4 vCPUs (Intel Xeon).", "r²SCAN+rVV10+SOC single point with band energies (8 atoms, 25 k-points, bands at 8 k-points): 12 s on 4 vCPUs (Intel Xeon 6975P-C).", "Together these used 5.9 vCPU-minutes."]}}